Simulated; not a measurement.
{"formula": "Au3ZnGa2", "space_group": "Pmmn", "property": "Mössbauer parameters", "of": {"nucleus": "197Au"}, "method": {"name": "r²SCAN", "program": "dft", "known_error": "Those of linear gold(I) were 11 to 38% too small, and those of square-planar gold(III) up to 1.9 mm/s off, most of all where the measured one is near zero."}, "notes": ["Spin–orbit coupling is left out, which can move the gradients at and beside Au. In our tests it moved some heavy elements' by next to nothing, and Bi's in Bi₂Se₃ by over half.", "The line was fitted to shifts from −1.47 to +2.45 mm/s, so one outside that range may be further off."], "values": {"sites": {"Au1": {"isomer_shift_mm_per_s": null, "quadrupole_splitting_mm_per_s": -2.04, "Vzz_1e21_V_per_m2": -19.2, "asymmetry": 0.04, "Vzz_axis": "along c (towards a neighbouring Zn)"}, "Au2": {"isomer_shift_mm_per_s": null, "quadrupole_splitting_mm_per_s": -1.59, "Vzz_1e21_V_per_m2": -15.0, "asymmetry": 0.04, "Vzz_axis": "along c (towards a neighbouring Ga)"}}}, "structure": {"origin_choice": 2, "cell": {"a": 3.597, "b": 10.701, "c": 5.271}, "sites": [["Au", "2a", 0.25, 0.25, 0.1573], ["Au", "4e", 0.25, 0.5836, 0.1647], ["Zn", "2a", 0.25, 0.25, 0.6515], ["Ga", "4e", 0.25, 0.5873, 0.6553]], "relaxed_in": "r²SCAN", "starting_structure": "a calculated one from the Alexandria database"}, "ground_state": {"method": "r²SCAN", "program": "dft", "energy_above_hull_meV_per_atom": 20, "magnetic_order": "none"}, "notes_on_the_results": {"notes": ["The parameters are for atoms at rest. Velocities are for the γ ray of 77.3 keV. The splitting has the sign of eQVzz, for the ground level's tabulated quadrupole moment Q of +547 mb (Stone, IAEA, INDC(NDS)-0833, 2021). A site's number counts its element's sites in the structure's order.", "At Au1 the isomer shift comes out as +2.89 mm/s.", "At Au2 the isomer shift comes out as +2.54 mm/s.", "By Löwdin's projections in the DFT code, Au1's d orbitals hold 9.64 electrons, and dxy + dx²−y² − (dxz + dyz)/2 − dz² is −0.02, with z along the axis of Vzz; Au2's d orbitals hold 9.65 electrons, and dxy + dx²−y² − (dxz + dyz)/2 − dz² is +0.06, with z along the axis of Vzz. These counts move charge from anions to cations, so they compare only between sites with like neighbours, and to about 0.03 electron. A positive imbalance makes Vzz more positive, but uneven p orbitals, which aren't counted, often outweigh it.", "The isomer shift is against a source in Pt, from the density at the nucleus by a straight line that is fitted to the measured shifts of 12 sites. It misses those by nearly a fifth of their range, so the shift isn't given as a value."]}, "run_times": {"this_property": ["r²SCAN single point with electric field gradients (12 atoms, 900 k-points): 91 s on 4 vCPUs (Intel Xeon).", "r²SCAN single point with electric field gradients on a coarser k-mesh as a check (12 atoms, 420 k-points): 32 s on 4 vCPUs (Intel Xeon).", "r²SCAN single point (12 atoms, 420 k-points): 46 s on 4 vCPUs (AMD EPYC).", "Together these used 11 vCPU-minutes."]}}